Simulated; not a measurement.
{"formula": "Y2PtZn2", "space_group": "C2/m", "property": "optical response and colour of a metal", "method": {"name": "r²SCAN", "program": "dft", "known_error": "In our tests on 21 metals, its reflectance near 633 nm missed the measured one by 4 percentage points in the median, but by 19 to 28 in copper, TiN and AuAl₂, and in an earlier test by 38 in VN."}, "notes": ["The spectrum is that of independent particles, without local fields or spin–orbit coupling. The free electrons' damping isn't calculated, but taken as 0.1 eV. The transitions between bands are smeared by 0.1 eV, and their lifetimes, which would smooth peaks and dips, are left out.", "A reflectance is a flat surface's at normal incidence, and the colour is that of its mirror reflection in daylight. They and ε are means over polarisations. The film is free-standing and has that mean ε, and the sunlight is AM1.5G. The sphere is far smaller than the wavelength, and a value for a range is a mean over photon energy.", "The lowest plasmon is taken as the first energy at which ε₁ rises through zero with an ε₂ under 2, or under 5 if that zero is sharp. The strongest peak of energy loss can lie far higher. Over 8 eV ε₁ often grazes zero, so the plasmon can be many eV wide, and another zero could have counted. Its energy hasn't been tested against measurement."], "values": {"unscreened_plasma_energy_of_free_electrons_eV": 3.66, "least_unscreened_plasma_energy_over_polarisations_eV": 2.68, "polarisation_of_plasmon_and_onset": "in the direction in which the crystal conducts best", "lowest_plasmon_eV": 13.3, "interband_onset_eV": null, "reflectance_percent": {"450 nm": 44, "550 nm": 56, "633 nm": 59, "650 nm": 60}, "permittivity_at_633_nm": {"ε1": -6.8, "ε2": 14}, "interband_ε2": {"0.5 eV": 80, "0.75 eV": 48, "1 eV": 36, "1.25 eV": 28, "1.5 eV": 22, "2 eV": 13, "3 eV": 8.6, "5 eV": 5.8}, "plasmonic_quality_−ε1/ε2_at_633_nm": 0.5, "colour_CIELAB": {"L*": 79, "a*": 0, "b*": 11, "C*": 11}, "sunlight_absorbed_by_an_opaque_piece_percent": 38, "daylight_through_a_10_nm_film_percent": 36, "width_of_hyperbolic_range_eV": 0.0, "absorption_of_a_small_sphere_in_water_um2_per_um3": {"400 to 700 nm": 25, "700 to 1350 nm": 5.5}, "mean_interband_ε2_from_800_to_2500_nm": 39}, "structure": {"cell": {"a": 10.457, "b": 4.023, "c": 10.948, "beta": 112.63}, "sites": [["Y", "4i", 0.0063, 0, 0.3338], ["Y", "4i", 0.1924, 0, 0.1192], ["Pt", "4i", 0.2915, 0, 0.6797], ["Zn", "4i", 0.3459, 0, 0.4509], ["Zn", "4i", 0.4732, 0, 0.1064]], "relaxed_in": "r²SCAN", "starting_structure": "a calculated one from the Alexandria database"}, "ground_state": {"method": "r²SCAN", "program": "dft", "energy_above_hull_meV_per_atom": 67, "magnetic_order": "none"}, "notes_on_the_results": {"notes": ["The free electrons' plasma energy is 3.66 eV (4.7 along b, 3.3 at 26° from c and 2.7 at 49° from a). The plasmon is given for light polarised in the direction in which the crystal conducts best. That polarisation's ε₁ first rises through zero at 5.09 eV, but with an ε₂ of 5.3 that is too damped to count as a plasmon. The lowest zero that is sharp, or has little loss, is the plasmon at 13.30 eV.", "For light polarised in the direction in which the crystal conducts best, the ε₂ of the transitions between bands is already over 1 at 0.3 eV, the lowest energy that is looked at, so no onset is given. A clear window, in which it stays under 1 just above the plasmon, is looked for only where the plasmon lies under 5 eV.", "At 633 nm, by axis, ε is −11 + 16i at 5° from a, −7.2 + 12i along b and −1.8 + 13i nearly perpendicular to the ab plane. Depending on the polarisation, the reflectance runs from 50 to 66%, a contrast of 16 points.", "The absorption of a small sphere of it in water has no strong, clear peak between 0.5 and 5 eV, but rises to 74 μm² per μm³ by 5 eV. The sphere's plasmon needs ε₁ near −3.5 and a small ε₂.", "From 2.52 eV to 4.24 eV, ε₁ is negative for one polarisation and positive for another, and that is the widest of several such stretches. But to count as hyperbolic it has to be larger in size than ε₂ in both, and no such range is 0.05 eV wide. Within that stretch it comes nearest at 2.85 eV, where ε is −2.9 + 7.0i nearly perpendicular to the bc plane and 3.4 + 8.4i at 3° from c."]}, "run_times": {"this_property": ["r²SCAN single point with independent-particle optics (10 atoms, 288 k-points, 144-point k-mesh for the optics, 157 bands, k·p interpolation between the k-points): 50 s on 16 vCPUs (Intel Xeon)."]}}